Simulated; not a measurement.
{"formula": "AuTaF6", "space_group": "R-3", "property": "band gap", "method": {"name": "HSE06, without phonons or spin–orbit coupling, but for the values that name the coupling", "program": "dft", "known_error": "We have no test on such crystals, and in our tests on other compounds of early transition metals HSE06 was usually wider than the measured gap, mostly an edge of absorption, by 0.4 to 1.0 eV."}, "notes": ["The change that spin–orbit coupling makes to the gap is from HSE06 made self-consistent with it.", "Coordinates of k are in the reciprocal axes of the conventional cell."], "caution": "The crystal's structure or ground state is in some doubt; see the notes after the results.", "structure": {"cell": {"a": 5.107, "c": 17.335}, "sites": [["Au", "3a", 0, 0, 0], ["Ta", "3b", 0, 0, 0.5], ["F", "18f", 0.0084, 0.3076, 0.5644]], "relaxed_in": "r²SCAN", "starting_structure": "a calculated one from the Alexandria database"}, "values": {"band_gap_eV": 3.69, "gap_type": "indirect", "valence_top_at": "zone-boundary point k = (0.5, 0, 0.5)", "conduction_bottom_at": "Γ", "least_direct_gap_eV": 3.96, "least_direct_gap_at": "Γ", "band_gap_with_spin_orbit_eV": 3.28, "least_direct_gap_with_spin_orbit_eV": 3.49}, "ground_state": {"method": "r²SCAN", "program": "dft", "energy_above_hull_meV_per_atom": 104, "band_gap_eV": 2.19, "band_gap_with_spin_orbit_eV": 1.8, "magnetic_order": "none"}, "notes_on_the_results": {"notes": ["The remaining notes are on the crystal's structure and ground state.", "Another structure of this formula, one built by analogy with a form of AgTaF₆, in space group P4_2/mcm, lies 6 meV per atom below the crystal."]}, "run_times": {"this_property": ["HSE06 single point with band energies (8 atoms, 81 k-points, bands at 4 k-points): 16 s on 16 vCPUs (AMD EPYC).", "HSE06 single point (8 atoms, 32 k-points): 7 s on 16 vCPUs (AMD EPYC).", "HSE06+SOC single point (8 atoms, 32 k-points): 26 s on 16 vCPUs (AMD EPYC).", "Together these used 13 vCPU-minutes."]}}